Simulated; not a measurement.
{"formula": "Ba6RhSe2I3", "space_group": "C2/m", "property": "Bader charges", "method": {"name": "r²SCAN+rVV10, with Bader's analysis of the density", "program": "our DFT code", "known_error": "In our tests on over 100 crystals, our DFT code's and VASP's mean charges of an element differed by 0.01 e in the median, and by about 0.3 e at most, in perchlorates, where our DFT code's match a calculation with all the electrons."}, "notes": ["A Bader charge is not an oxidation state: in a salt it's usually smaller, and in an alloy it also counts how the atoms share the space.", "Our own script averages the atoms' charges, and gives any maximum of the density on a bond between two like atoms of a non-metal or metalloid to those atoms.", "Electrons between the atoms, as in an electride, count as an atom's unless the density has a maximum there.", "The values leave out spin–orbit coupling.", "The remaining notes are on the crystal's structure and ground state.", "r²SCAN+rVV10 can give a metal moments that are too large, or that the real one lacks, and can choose the wrong order."], "caution": "The crystal's structure or ground state is in some doubt; see the notes after the results.", "values": {"mean_charges_e": {"Ba": 1.26, "Rh": -2.06, "Se": -1.47, "I": -0.85}, "mean_basin_volumes_Å3": {"Ba": 30.4, "Rh": 44.3, "Se": 43.0, "I": 53.4}}, "structure": {"cell": {"a": 8.215, "b": 14.083, "c": 8.656, "beta": 109.02}, "sites": [["Ba", "4i", 0.256, 0, 0.7871], ["Ba", "8j", 0.2219, 0.1538, 0.2015], ["Rh", "2a", 0, 0, 0], ["Se", "4g", 0, 0.3314, 0], ["I", "2d", 0, 0.5, 0.5], ["I", "4h", 0, 0.1749, 0.5]], "relaxed_in": "r²SCAN+rVV10", "starting_structure": "a calculated one from the Alexandria database"}, "ground_state": {"method": "r²SCAN+rVV10", "program": "our DFT code", "energy_above_hull_meV_per_atom": 8, "magnetic_order": "ferromagnetic", "kind_of_order_is_decided_in_this_method": false}, "notes_on_the_results": {"notes": ["The remaining notes are on the crystal's structure and ground state.", "The magnetic order is undecided, since a rougher run with opposed spins, which are slight within the atomic spheres, ended near or below parallel spins and wasn't followed up."]}, "run_times": {"this_property": ["Our DFT code, r²SCAN+rVV10 single point with Bader charges (12 atoms, 192 k-points, spin-polarised): 3.3 min on 16 vCPUs (Intel Xeon)."]}}